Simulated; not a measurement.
{"formula": "YAgSi", "space_group": "P-62m", "property": "vacancy", "of": {"defect": "Si vacancy", "site": ["Si", "1a", 0, 0, 0], "charge": 0}, "method": {"name": "r²SCAN supercell, relaxed in a fixed cell", "program": "dft", "known_error": "In 25 pure metals the vacancy's energy was 0.3 eV from the measured one on average and up to 1.1 eV off; no alloy or metallic compound was checked, and of magnetic compounds only two oxides, whose O vacancies were 0.3 and 0.9 eV too high."}, "notes": ["It is in a supercell of 54 atoms that repeats every 10.9 Å.", "In the compound the chemical potential of Si is at most its element's, and wherever it is lower, the vacancy costs less by as much.", "An element's sites are numbered in the order in which the structure lists them."], "structure": {"cell": {"a": 7.041, "c": 4.191}, "sites": [["Y", "3f", 0.4173, 0, 0], ["Ag", "3g", 0.7503, 0, 0.5], ["Si", "1a", 0, 0, 0], ["Si", "2d", "1/3", "2/3", 0.5]], "relaxed_in": "r²SCAN", "starting_structure": "a calculated one from the Materials Project"}, "values": {"formation_energy_with_its_atom_put_in_its_element_eV": 1.62, "the_same_with_no_atom_moved_eV": 1.73, "element_as": "Si (space group Fd-3m)", "change_of_net_moment_muB": 0.0}, "ground_state": {"method": "r²SCAN", "program": "dft", "energy_above_hull_meV_per_atom": 0, "magnetic_order": "none"}, "notes_on_the_results": {"notes": ["Of the sites that DFT relaxed, the cheapest is Si1.", "Relaxing moves the nearest atoms: 6 Ag by under 0.01 Å; 3 Y by 0.11 Å inwards.", "A learned potential (PET-OMat) gave DFT its first guesses, and found no other low minimum by pushing the atoms around this vacancy. Also relaxed: Si2, 1.24 eV higher (its largest move is Ag's 0.10 Å). That comparison is only on the relaxation's coarser k-points."]}, "run_times": {"this_property": ["The learned potential PET-OMat, relaxations of a supercell with a vacancy (53 atoms, 2 defect positions): 21 s on 16 vCPUs (Intel Xeon).", "r²SCAN relaxation in a fixed cell, 3 runs (3×3×3 k-mesh, 4 steps): from 31 s (54 atoms) to 34 s (53 atoms) on 16 vCPUs (AMD EPYC), summing to 98 s.", "r²SCAN single point, 8 runs: from 22 s (53 atoms, 3×3×3 k-mesh) to 82 s (53 atoms, 175 k-points) on 16 vCPUs (AMD EPYC), summing to 7.3 min.", "r²SCAN single point (9 atoms, 162 k-points): 11 s on 4 vCPUs (AMD EPYC).", "Together these used 2.5 vCPU-hours.", "Its runs, timed or not, include those on the perfect crystal, but not any shared ones behind its element's energy."]}}